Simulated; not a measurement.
{"material": "ZrO2 with Gd on 12.5% of the cation sites and F on 6.25% of the anion sites, stress-free", "wanted": "its permittivity, stiffness and piezoelectric constants", "series": ["Fluorite oxides with 4 Gd on cation sites and 4 F on anion sites, in a cell of 32 formula units, stress-free: the host changes", "ZrO2 with 4 X on cation sites and 4 F on anion sites, in a cell of 32 formula units, stress-free: the element X changes", "ZrO2 with n Gd on cation sites and n F on anion sites, in a cell of 32 formula units, stress-free: the number n changes"], "method": "Plane-wave PAW DFT in our DFT code, at 0 K, in a neutral periodic cell of 32 formula units, Zr28Gd4O60F4, with a smooth cutoff centred at 570 eV (510 in HSE06). Structures were searched with the learned potential PET-MAD, and relaxed on the forces of r²SCAN+rVV10. The cations are in one fixed quasi-random arrangement. Vacancies and guest anions are on the lowest sites that a search of each stress-free phase found. The search for the tetragonal phase leans against forms in which Hf and Zr lose their eighth bond, so such a form can lie lower. The cell's edges are relaxed and its angles held, but for the monoclinic one. The 4f shell of Gd is held in the core. Values in r²SCAN, PBEsol, LDA and HSE06 are each relaxed again in that functional, on its own lattice. Gaps are between the last filled and the first empty level on four k-points that include Γ, after a search for lower electronic states. Optical permittivities and Born charges are by perturbation theory, on k-points that our DFT code refines. The ions' harmonic response, the stiffness and the Berry phases are by finite differences on the k-point (¼, ¼, ¼), and in HSE06 on those four points.", "definitions": "Permittivities are relative and at fixed strain, stiffnesses are at fixed field, and piezoelectric constants are the proper ones. All are those of one domain, with no part from moving walls, hopping defects or a change of phase. Axes 1, 2 and 3 are x, y and z, which lie along or near each cell's a, b and c. In the polar phase a is the long axis, and c points along the polarisation as counted from the fluorite structure. The tetragonal phase has a cell like the fluorite's, and its fourfold axis is that of its largest shift, which is usually a. d33f is along c, with the plane across it clamped. A mean is a third of the trace. The effective polar frequency is that at which one vibration with all the Born charges' strength would give the ions' part of the permittivity. The shifts are means along axis 3, for a field or a strain along it, and linearity is tested only there. Coordinations are Hoppe's effective ones.", "known_errors": ["Mean errors of r²SCAN+rVV10 against measurements at room temperature, with marks that were set beforehand: monoclinic and polar fluorites' static permittivity, 17% on 4 values (mark 25%); bulk yttria-stabilised zirconia's static permittivity, 21% on 4 values (mark 20%) and 44% on 1 change with doping, which misses; doped tetragonal and cubic films' static permittivity, 41% on 6 values (mark 25%), which misses; yttria-stabilised zirconia's optical permittivity, 9% on 1 value (mark 10%).", "For HfO2 and its alloys alone, the sizes were off by these amounts: static permittivity −31 to +145% (8 values).", "For ZrO2 and its alloys alone, the sizes were off by these amounts: static permittivity −11 to +27% (6 values); optical permittivity +9% (1 value).", "Laboratories differ by up to about half on these permittivities. Stiffnesses, piezoelectric constants, strained films and uncompensated vacancies weren't checked against measurements.", "Against denser k-meshes, in one or two doped cells, the semilocal permittivities, stiffnesses and e33 moved by 0.2% at most, and the shears' e by under 2%, but the one k-point splits tetragonal HfO2's two equal principal values by up to 6%.", "In 16 polar cells VASP, along our DFT code's patterns of shifts, differed on average by 2.9% in the ions' part of ε33, 3.7% in e33 and 0.6% in C33.", "In 3 doped hafnias, the standard deviation between two or three quasi-random arrangements was 0 to 2% in the monoclinic phase's mean static permittivity, 1 to 5% in the polar one's, 18 to 39% in the tetragonal one's and 7 to 43% in e33.", "In 5 doped zirconias, the standard deviation between two or three quasi-random arrangements was 0 to 1% in the monoclinic phase's mean static permittivity, 1 to 10% in the polar one's, 2 to 7% in the tetragonal one's and 3 to 32% in e33."], "doubts": ["Some of these results are doubtful; see the notes after them."], "phases": {"polar orthorhombic (Pca2₁)": {"mean_static_permittivity": {"r²SCAN+rVV10": 24.3, "r²SCAN": 25.1, "PBEsol": 25.6, "LDA": 23.8, "HSE06": 24.3}, "static_permittivity_11_22_33": {"r²SCAN+rVV10": [20.9, 25.3, 26.6], "r²SCAN": [21.5, 26.4, 27.4], "PBEsol": [22.1, 27.2, 27.4], "LDA": [20.6, 25.2, 25.7], "HSE06": [20.9, 25.5, 26.6]}, "mean_optical_permittivity": {"r²SCAN+rVV10": 4.82, "r²SCAN": 4.8, "PBEsol": 5.24, "LDA": 5.23, "HSE06": 4.47}, "e33_C_per_m2": {"r²SCAN+rVV10": -1.43, "r²SCAN": -1.26, "PBEsol": -1.31, "LDA": -1.5, "HSE06": -1.19}, "e31_C_per_m2": {"r²SCAN+rVV10": -1.34, "r²SCAN": -1.6, "PBEsol": -1.27, "LDA": -0.9, "HSE06": -1.76}, "e32_C_per_m2": {"r²SCAN+rVV10": -1.49, "r²SCAN": -1.47, "PBEsol": -1.39, "LDA": -1.32, "HSE06": -1.42}, "e15_C_per_m2": {"r²SCAN+rVV10": -0.18, "r²SCAN": -0.24, "PBEsol": -0.18, "LDA": -0.09, "HSE06": -0.28}, "e24_C_per_m2": {"r²SCAN+rVV10": 0.67, "r²SCAN": 0.66, "PBEsol": 0.7, "LDA": 0.72, "HSE06": 0.57}, "d33_pm_per_V": {"r²SCAN+rVV10": -2.5, "r²SCAN": -1.8, "PBEsol": -2.3, "LDA": -3.2, "HSE06": -1.5}, "d31_pm_per_V": {"r²SCAN+rVV10": -2.0, "r²SCAN": -3.4, "PBEsol": -2.0, "LDA": -0.3, "HSE06": -4.3}, "d32_pm_per_V": {"r²SCAN+rVV10": -2.4, "r²SCAN": -2.2, "PBEsol": -2.3, "LDA": -2.2, "HSE06": -1.9}, "d15_pm_per_V": {"r²SCAN+rVV10": -2.3, "r²SCAN": -3.2, "PBEsol": -2.4, "LDA": -1.1, "HSE06": -3.9}, "d24_pm_per_V": {"r²SCAN+rVV10": 8.6, "r²SCAN": 8.6, "PBEsol": 9.5, "LDA": 9.2, "HSE06": 7.1}, "d33f_pm_per_V": {"r²SCAN+rVV10": -4.05, "r²SCAN": -3.55, "PBEsol": -3.82, "LDA": -4.19, "HSE06": -3.25}, "C11_C22_C33_GPa": {"r²SCAN+rVV10": [350, 362, 355], "r²SCAN": [331, 361, 357], "PBEsol": [339, 351, 346], "LDA": [373, 371, 361], "HSE06": [323, 372, 369]}, "C23_C13_C12_GPa": {"r²SCAN+rVV10": [127, 112, 140], "r²SCAN": [126, 104, 130], "PBEsol": [126, 112, 138], "LDA": [136, 129, 156], "HSE06": [128, 98, 126]}, "C44_C55_C66_GPa": {"r²SCAN+rVV10": [79, 79, 109], "r²SCAN": [78, 74, 104], "PBEsol": [74, 75, 104], "LDA": [79, 82, 112], "HSE06": [80, 72, 104]}, "Hill_bulk_and_shear_moduli_GPa": {"r²SCAN+rVV10": [203, 98], "r²SCAN": [196, 95], "PBEsol": [198, 93], "LDA": [216, 99], "HSE06": [196, 96]}, "gap_eV": {"r²SCAN+rVV10": 4.38, "r²SCAN": 4.38, "PBEsol": 3.86, "LDA": 3.87, "HSE06": 5.55}, "lattice_constants_A": {"r²SCAN+rVV10": [5.308, 5.111, 5.15], "r²SCAN": [5.323, 5.123, 5.165], "PBEsol": [5.293, 5.1, 5.137], "LDA": [5.246, 5.064, 5.096], "HSE06": [5.31, 5.11, 5.152]}, "what_explains_them_in_r²SCAN+rVV10": {"volume_per_cation_site_A3": 34.93, "density_g_per_cm3": 6.268, "by_element": {"Gd": {"coordination": 7.0, "bond_A": 2.305, "bader_charge_e": 2.22, "mean_born_charge_e": 4.05, "shift_against_O_pm_per_MV_per_cm": 1.09, "shift_against_O_pm_per_percent_of_strain": -1.71}, "Zr": {"coordination": 6.7, "bond_A": 2.146, "bader_charge_e": 2.69, "mean_born_charge_e": 5.31, "shift_against_O_pm_per_MV_per_cm": 0.9, "shift_against_O_pm_per_percent_of_strain": -0.98}, "O": {"coordination": 3.4, "bond_A": 2.154, "bader_charge_e": -1.35, "mean_born_charge_e": -2.64}, "F": {"coordination": 2.8, "bond_A": 2.237, "bader_charge_e": -0.82, "mean_born_charge_e": -1.55, "shift_against_O_pm_per_MV_per_cm": -0.94, "shift_against_O_pm_per_percent_of_strain": 1.31}}, "largest_shear_stress_that_the_held_shape_leaves_GPa": 0.5, "anions'_mean_polar_shift_A": 0.276, "vacancies'_and_guest_anions'_sites": [{"what": "F", "bonded_sites": ["Gd", "Zr", "Zr"], "nearest_dopant_A": 2.2}, {"what": "F", "bonded_sites": ["Gd", "Zr", "Zr"], "nearest_dopant_A": 2.1}, {"what": "F", "bonded_sites": ["Zr", "Zr", "Zr"], "nearest_dopant_A": 3.5}, {"what": "F", "bonded_sites": ["Gd", "Zr", "Zr"], "nearest_dopant_A": 2.1}], "effective_polar_frequency_per_cm": 294, "ions'_part_of_the_permittivity_33": {"linear": 21.8, "between fields of ±1 MV/cm": 21.8}, "with_the_ions_clamped": {"e33_C_per_m2": 0.57, "C33_GPa": 400}, "ions'_part_of_e33_C_per_m2": {"linear": -1.99, "between strains of ±0.5%": -2.0}}}, "tetragonal (P4₂/nmc)": {"mean_static_permittivity": {"r²SCAN+rVV10": 39.4, "r²SCAN": 43.6, "PBEsol": 42.1, "LDA": 36.3, "HSE06": 42.0}, "static_permittivity's_principal_values": {"r²SCAN+rVV10": [21.4, 46.3, 50.5], "r²SCAN": [21.0, 51.4, 58.5], "PBEsol": [23.1, 49.3, 53.9], "LDA": [23.7, 40.1, 45.0], "HSE06": [21.3, 47.5, 57.3]}, "mean_optical_permittivity": {"r²SCAN+rVV10": 4.85, "r²SCAN": 4.82, "PBEsol": 5.29, "LDA": 5.3, "HSE06": 4.51}, "Hill_bulk_and_shear_moduli_GPa": {"r²SCAN+rVV10": [184, 63]}, "gap_eV": {"r²SCAN+rVV10": 4.57, "r²SCAN": 4.57, "PBEsol": 4.03, "LDA": 4.02, "HSE06": 5.72}, "lattice_constants_A": {"r²SCAN+rVV10": [5.14, 5.141, 5.232], "r²SCAN": [5.152, 5.152, 5.261], "PBEsol": [5.127, 5.128, 5.212], "LDA": [5.086, 5.088, 5.146], "HSE06": [5.138, 5.138, 5.242]}, "share_of_Hf_and_Zr_with_eight_bonds_of_those_that_vacancies_allow": {"r²SCAN+rVV10": 0.82, "r²SCAN": 0.75, "PBEsol": 0.79, "LDA": 0.89, "HSE06": 0.75}, "what_explains_them_in_r²SCAN+rVV10": {"volume_per_cation_site_A3": 34.57, "density_g_per_cm3": 6.334, "by_element": {"Gd": {"coordination": 7.7, "bond_A": 2.34, "bader_charge_e": 2.23, "mean_born_charge_e": 4.04, "shift_against_O_pm_per_MV_per_cm": 0.48}, "Zr": {"coordination": 6.6, "bond_A": 2.148, "bader_charge_e": 2.7, "mean_born_charge_e": 5.36, "shift_against_O_pm_per_MV_per_cm": 0.68}, "O": {"coordination": 3.3, "bond_A": 2.166, "bader_charge_e": -1.35, "mean_born_charge_e": -2.66}, "F": {"coordination": 2.6, "bond_A": 2.202, "bader_charge_e": -0.81, "mean_born_charge_e": -1.6, "shift_against_O_pm_per_MV_per_cm": -0.61}}, "largest_shear_stress_that_the_held_shape_leaves_GPa": 0.3, "anions'_mean_tetragonal_shift_along_a_b_c_A": [0.05, 0.07, 0.25], "vacancies'_and_guest_anions'_sites": [{"what": "F", "bonded_sites": ["Gd", "Zr", "Zr", "Zr"], "nearest_dopant_A": 2.1}, {"what": "F", "bonded_sites": ["Gd", "Zr", "Zr", "Zr"], "nearest_dopant_A": 2.1}, {"what": "F", "bonded_sites": ["Zr", "Zr", "Zr", "Zr"], "nearest_dopant_A": 4.1}, {"what": "F", "bonded_sites": ["Zr", "Zr", "Zr", "Zr"], "nearest_dopant_A": 4.2}], "effective_polar_frequency_per_cm": 221, "ions'_part_of_the_permittivity_33": {"linear": 16.8, "between fields of ±1 MV/cm": 16.8}}}, "monoclinic (P2₁/c)": {"mean_static_permittivity": {"r²SCAN+rVV10": 18.9, "r²SCAN": 19.4, "PBEsol": 19.8, "LDA": 18.6, "HSE06": 18.8}, "static_permittivity's_principal_values": {"r²SCAN+rVV10": [16.0, 20.0, 20.8], "r²SCAN": [16.5, 20.4, 21.2], "PBEsol": [16.8, 20.7, 21.7], "LDA": [15.8, 19.5, 20.4], "HSE06": [16.3, 19.6, 20.4]}, "mean_optical_permittivity": {"r²SCAN+rVV10": 4.66, "r²SCAN": 4.62, "PBEsol": 5.04, "LDA": 5.04, "HSE06": 4.31}, "Hill_bulk_and_shear_moduli_GPa": {"r²SCAN+rVV10": [162, 81]}, "gap_eV": {"r²SCAN+rVV10": 4.27, "r²SCAN": 4.31, "PBEsol": 3.75, "LDA": 3.74, "HSE06": 5.47}, "lattice_constants_A": {"r²SCAN+rVV10": [5.35, 5.201, 5.257], "r²SCAN": [5.387, 5.225, 5.252], "PBEsol": [5.35, 5.199, 5.237], "LDA": [5.294, 5.155, 5.205], "HSE06": [5.378, 5.221, 5.229]}, "what_explains_them_in_r²SCAN+rVV10": {"angles_deg": [90.0, 90.0, 99.1], "volume_per_cation_site_A3": 36.12, "density_g_per_cm3": 6.062, "by_element": {"Gd": {"coordination": 6.8, "bond_A": 2.285, "bader_charge_e": 2.22, "mean_born_charge_e": 3.98, "shift_against_O_pm_per_MV_per_cm": 0.52}, "Zr": {"coordination": 6.7, "bond_A": 2.144, "bader_charge_e": 2.68, "mean_born_charge_e": 5.24, "shift_against_O_pm_per_MV_per_cm": 0.6}, "O": {"coordination": 3.4, "bond_A": 2.154, "bader_charge_e": -1.35, "mean_born_charge_e": -2.61}, "F": {"coordination": 2.9, "bond_A": 2.226, "bader_charge_e": -0.81, "mean_born_charge_e": -1.53, "shift_against_O_pm_per_MV_per_cm": -0.04}}, "largest_shear_stress_that_the_held_shape_leaves_GPa": 0.2, "vacancies'_and_guest_anions'_sites": [{"what": "F", "bonded_sites": ["Gd", "Zr", "Zr"], "nearest_dopant_A": 2.1}, {"what": "F", "bonded_sites": ["Gd", "Zr", "Zr"], "nearest_dopant_A": 2.2}, {"what": "F", "bonded_sites": ["Gd", "Zr", "Zr"], "nearest_dopant_A": 2.1}, {"what": "F", "bonded_sites": ["Gd", "Zr", "Zr"], "nearest_dopant_A": 2.1}], "effective_polar_frequency_per_cm": 337, "ions'_part_of_the_permittivity_33": {"linear": 15.3, "between fields of ±1 MV/cm": 15.3}}}}, "changes": {"from": "ZrO2, stress-free", "the polar phase's mean static permittivity": {"r²SCAN+rVV10": -0.7, "r²SCAN": -0.7, "PBEsol": -0.8, "LDA": -0.7, "HSE06": -0.5, "methods_agree_on_the_sign": "yes"}, "the polar phase's e33, in C/m²": {"r²SCAN+rVV10": 0.23, "r²SCAN": 0.22, "PBEsol": 0.25, "LDA": 0.28, "HSE06": 0.22, "methods_agree_on_the_sign": "yes"}, "the polar phase's d33 with its plane clamped, in pm/V": {"r²SCAN+rVV10": 0.38, "r²SCAN": 0.35, "PBEsol": 0.47, "LDA": 0.57, "HSE06": 0.31, "methods_agree_on_the_sign": "yes"}, "the tetragonal phase's mean static permittivity": {"r²SCAN+rVV10": -9.3, "r²SCAN": -13.2, "PBEsol": -9.4, "LDA": -3.9, "HSE06": -10.3, "methods_agree_on_the_sign": "yes"}, "the monoclinic phase's mean static permittivity": {"r²SCAN+rVV10": -0.9, "r²SCAN": -0.7, "PBEsol": -0.8, "LDA": -0.9, "HSE06": -0.4, "methods_agree_on_the_sign": "yes"}}, "r²SCAN+rVV10_structure_of_the_polar_phase": {"cell_A": [[10.615, 0.0, 0.0], [0.0, 10.222, 0.0], [0.0, 0.0, 10.301]], "fractional_positions": {"Gd": "0.9941 0.9953 0.9936; 0.7620 0.4908 0.7356; 0.4928 0.4906 0.4999; 0.5156 0.2614 0.2428", "Zr": "0.9856 0.9899 0.5020; 0.0149 0.7551 0.7503; 0.0150 0.7553 0.2469; 0.9825 0.4932 0.9993; 0.9901 0.4899 0.4953; 0.0162 0.2604 0.7490; 0.0194 0.2585 0.2506; 0.7657 0.9937 0.7489; 0.7655 0.9840 0.2651; 0.7400 0.7700 0.0139; 0.7345 0.7562 0.5028; 0.7687 0.4924 0.2507; 0.7288 0.2743 0.9917; 0.7471 0.2575 0.4890; 0.4835 0.9955 0.9993; 0.4771 0.9690 0.5081; 0.5115 0.7638 0.7581; 0.5143 0.7565 0.2461; 0.4815 0.4988 0.0027; 0.5104 0.2607 0.7570; 0.2607 0.9924 0.7499; 0.2578 0.9846 0.2481; 0.2352 0.7551 0.9956; 0.2286 0.7516 0.5014; 0.2655 0.4897 0.7490; 0.2654 0.4910 0.2520; 0.2332 0.2656 0.0047; 0.2367 0.2567 0.5018", "O": "0.8584 0.8550 0.8738; 0.8815 0.8524 0.6263; 0.8663 0.8533 0.3799; 0.8798 0.8600 0.1329; 0.9362 0.5950 0.8248; 0.8236 0.5886 0.5461; 0.9377 0.5872 0.3121; 0.8176 0.5963 0.0704; 0.8712 0.3503 0.8743; 0.8934 0.3522 0.6153; 0.8744 0.3547 0.3704; 0.8806 0.3566 0.1234; 0.9282 0.0931 0.8038; 0.8129 0.0839 0.5635; 0.9342 0.0900 0.3201; 0.6146 0.8919 0.8802; 0.6260 0.8984 0.6292; 0.6120 0.8873 0.3807; 0.6364 0.9033 0.1312; 0.5909 0.6551 0.6060; 0.6811 0.6599 0.3227; 0.5681 0.6682 0.0690; 0.6091 0.3940 0.8752; 0.6348 0.3588 0.6205; 0.6370 0.3927 0.3694; 0.6347 0.4059 0.1162; 0.6809 0.1591 0.8156; 0.6844 0.1468 0.3280; 0.5747 0.1603 0.0523; 0.3639 0.8617 0.8771; 0.3809 0.8461 0.6300; 0.3625 0.8549 0.3787; 0.3878 0.8633 0.1273; 0.4358 0.5947 0.8254; 0.3136 0.5936 0.5777; 0.4307 0.5934 0.3081; 0.3174 0.5979 0.0719; 0.3661 0.3589 0.8748; 0.3796 0.3433 0.6298; 0.3591 0.3547 0.3742; 0.3757 0.3678 0.1177; 0.4305 0.0892 0.8170; 0.3212 0.0835 0.5682; 0.3239 0.1001 0.0828; 0.1213 0.8847 0.8651; 0.1337 0.8925 0.6203; 0.1114 0.8907 0.3719; 0.1422 0.8863 0.1255; 0.1846 0.6538 0.8216; 0.0655 0.6568 0.5737; 0.1796 0.6556 0.3259; 0.0654 0.6626 0.0678; 0.1171 0.3927 0.8757; 0.1365 0.3921 0.6250; 0.1188 0.3887 0.3753; 0.1313 0.4034 0.1263; 0.1785 0.1524 0.8306; 0.0711 0.1548 0.5722; 0.1877 0.1531 0.3238; 0.0738 0.1719 0.0801", "F": "0.8126 0.1012 0.0774; 0.6815 0.6647 0.8411; 0.5606 0.1459 0.5617; 0.4338 0.0767 0.3292"}}, "notes_on_the_results": {"doubts": ["In r²SCAN, PBEsol and HSE06 the tetragonal cell has distorted with the cell's own period, and only 75 to 79% of the Hf and Zr that could have eight bonds keep them. That can halve its permittivity."]}, "run_times": ["one phase's search with PET-MAD, and its r²SCAN+rVV10 relaxations in our DFT code, 6 runs (96 atoms): 864 to 4,932 s each on 8 vCPUs (AMD EPYC, Intel Xeon).", "r²SCAN+rVV10 relaxations and responses to fields and strains, for 3 phases, in our DFT code (96 atoms): 2,682 s on 16 vCPUs (AMD EPYC).", "the phases relaxed again in r²SCAN, in our DFT code, with steps from PET-MAD (96 atoms): 533 s on 8 vCPUs (Intel Xeon).", "r²SCAN relaxations and responses to fields and strains, for 3 phases, in our DFT code (96 atoms): 1,544 s on 16 vCPUs (AMD EPYC).", "the phases relaxed again in PBEsol, in our DFT code, with steps from PET-MAD (96 atoms): 331 s on 8 vCPUs (Intel Xeon).", "PBEsol relaxations and responses to fields and strains, for 3 phases, in our DFT code (96 atoms): 2,567 s on 16 vCPUs (Intel Xeon).", "the phases relaxed again in LDA, in our DFT code, with steps from PET-MAD (96 atoms): 125 s on 8 vCPUs (AMD EPYC).", "LDA relaxations and responses to fields and strains, for 3 phases, in our DFT code (96 atoms): 1,307 s on 16 vCPUs (Intel Xeon).", "HSE06 relaxations and responses to fields and strains, for 3 phases, in our DFT code (96 atoms): 16,591 s on 16 vCPUs (AMD EPYC)."]}